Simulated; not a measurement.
{"formula": "Rb5GaBr6", "space_group": "C2/m", "property": "spin–orbit splittings at the band edges", "method": {"name": "r²SCAN with spin–orbit coupling", "program": "dft", "known_error": "In our tests on 11 semiconductors with no atom heavier than tellurium, r²SCAN's split-off energies were typically 5% under the measured ones (in Carrier and Wei, arXiv:cond-mat/0403409), while its gaps are usually too narrow, and its spin splittings have had only one test against measurement (Sakano et al., arXiv:1205.3005)."}, "notes": ["The bands, and so the gap, were made self-consistent with spin–orbit coupling, with no atom moved.", "The crystal has an inversion, which with time reversal keeps every level twofold, so no band's spins are split.", "Coordinates of k are in the reciprocal axes of the conventional cell.", "The remaining notes are on the crystal's structure and ground state.", "The gap of a halide in r²SCAN+rVV10 is typically 25 to 35% too narrow, by our tests."], "structure": {"cell": {"a": 8.259, "b": 14.308, "c": 8.258, "beta": 109.52}, "sites": [["Rb", "2a", 0, 0, 0], ["Rb", "4g", 0, 0.3306, 0], ["Rb", "4h", 0, 0.1659, 0.5], ["Ga", "2d", 0, 0.5, 0.5], ["Br", "4i", 0.2629, 0, 0.7422], ["Br", "8j", 0.2395, 0.3405, 0.7408]], "relaxed_in": "r²SCAN+rVV10", "starting_structure": "a calculated one from the Alexandria database"}, "values": {"r²SCAN_gap_without_the_coupling_eV": 4.31, "r²SCAN_gap_with_the_coupling_eV": 4.29, "valence_top_at": "zone-boundary point k = (0, 0, 0.5)", "conduction_bottom_at": "zone-boundary point k = (0, 0, 0.5)", "valence_spin_splitting_meV": 0, "valence_spin_splitting_coefficient_α_eV_Å": 0, "conduction_spin_splitting_meV": 0, "conduction_spin_splitting_coefficient_α_eV_Å": 0}, "ground_state": {"method": "r²SCAN+rVV10", "program": "dft", "energy_above_hull_meV_per_atom": 59, "magnetic_order": "none"}, "notes_on_the_results": {"notes": ["Without the coupling, neither edge is a threefold level that lies clear of the other bands, so no split-off energy is given."]}, "run_times": {"this_property": ["r²SCAN single point, 2 runs (12 atoms): 13 s (3×3×3 k-mesh) and 19 s (100 k-points) on 4 vCPUs (Intel Xeon).", "r²SCAN single point with band energies, 2 runs (12 atoms, 3×3×3 k-mesh): 9 s (bands at 34 k-points) and 12 s (bands at 75 k-points) on 16 vCPUs (Intel Xeon).", "r²SCAN single point with band energies (12 atoms, 3×3×3 k-mesh, bands at 17 k-points): 25 s on 4 vCPUs (Intel Xeon).", "r²SCAN+SOC single point with band energies (12 atoms, 3×3×3 k-mesh, with a search for the band edges over many further k-points): 20 s on 16 vCPUs (Intel Xeon).", "Together these used 15 vCPU-minutes."]}}